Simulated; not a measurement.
{"formula": "TaV2W3Mo6", "space_group": "Cmmm", "property": "relaxed structure and formation energy", "method": {"name": "r²SCAN", "program": "dft", "known_error": "On alloys and other crystals with few anions or none in our tests, it missed measured formation enthalpies by 0.05 eV per atom and volumes by 1.5% on average. Its competing phases and elements may have used any of our builds. Put on one zero, their energies agreed within 0.13 meV per atom in nine of ten, but about one magnetic run in fifty ended in another state."}, "notes": ["A learned potential took the relaxation's first steps, and DFT finished it. No distortion of lower symmetry was looked for, except any that an order of spins or orbitals brings, so the crystal may be unstable against one.", "The values with spin–orbit coupling rest on a further run, with no atom moved. All the others leave it out.", "The hull is built from a list of measured and predicted phases of these elements, in the same method. Most of those were relaxed by a learned potential and then loosely by DFT, which in a few left the potential's cell as it was.", "In our tests the cohesive energies of 22 transition metals missed by 0.4 eV per atom on average, and a compound carries its elements' errors in proportion.", "The states at the Fermi level are averaged over about 0.1 eV.", "A label such as W1 counts that element's sites, in the structure's order.", "The formation energy is relative to bcc Ta, bcc V, bcc W and bcc Mo.", "Our list of phases has no other structure of this formula, so none was compared."], "values": {"formation_energy_eV_per_atom": -0.069, "energy_above_hull_meV_per_atom": 54, "cohesive_energy_eV_per_atom": 6.32, "band_gap_eV": 0.0, "states_at_fermi_level_per_eV_per_atom": 0.41, "unenhanced_sommerfeld_coefficient_mJ_per_K2_per_mol_of_atoms": 0.96, "density_g_per_cm3": 12.6, "volume_Å3_per_atom": 15.48, "magnetic_order": "none", "formation_energy_with_spin_orbit_eV_per_atom": -0.066, "band_gap_with_spin_orbit_eV": 0.0, "states_at_fermi_level_with_spin_orbit_per_eV_per_atom": 0.41, "dimensions_of_bonding": 3, "is_polar": false, "nearest_neighbours_Å": {"V–Mo": 2.67, "Ta–Mo": 2.71, "W–Mo": 2.72, "W–W": 2.73}, "neighbours": {"Ta": "8 Mo (4 at 2.71 and 4 at 3.12 Å) and 6 V (4 at 2.75 and 2 at 3.11 Å)", "V": "8 Mo (2 at 2.67, 2 at 2.70 and 4 at 3.13 Å), 3 V (2 at 2.69 and 1 at 3.20 Å) and 3 Ta (2 at 2.75 and 1 at 3.11 Å)", "W1": "6 W (4 at 2.73 and 2 at 3.14 Å) and 8 Mo (4 at 2.73 and 4 at 3.16 Å)", "W2": "8 Mo (2 at 2.72, 2 at 2.74 and 4 at 3.15 Å) and 6 W (4 at 2.73, 1 at 3.13 and 1 at 3.14 Å)", "Mo1": "2 V at 2.70 Å, 6 Mo (4 at 2.74 and 2 at 3.12 Å), 4 W (2 at 2.74 and 2 at 3.16 Å) and 2 Ta at 3.12 Å", "Mo2": "3 V (1 at 2.67 and 2 at 3.13 Å), 1 Ta at 2.71 Å, 6 Mo (4 at 2.71 to 2.74 and 2 at 3.12 to 3.17 Å) and 4 W (1 at 2.72, 1 at 2.73 and 2 at 3.15 Å)"}, "lowest_mixture_of_other_formulas": [{"formula": "V2W3Mo4", "space_group": "P-3m1", "share_of_atoms": 0.75, "formation_energy_eV_per_atom": -0.103, "structure_is_by_analogy": true}, {"formula": "TaMo2", "space_group": "I4/mmm", "share_of_atoms": 0.25, "formation_energy_eV_per_atom": -0.182, "structure_is_from": "OQMD"}], "energy_above_that_mixture_meV_per_atom": 54}, "structure": {"cell": {"a": 4.462, "b": 9.416, "c": 8.845}, "sites": [["Ta", "2a", 0, 0, 0], ["V", "4i", 0, 0.33, 0], ["W", "2d", 0, 0, 0.5], ["W", "4j", 0, 0.3336, 0.5], ["Mo", "4l", 0, 0.5, 0.2463], ["Mo", "8n", 0, 0.1682, 0.2484]], "relaxed_in": "r²SCAN", "before_relaxation": {"source": "a calculated one from the Alexandria database", "space_group": "Cmmm", "cell": {"a": 4.494, "b": 9.455, "c": 8.883}, "sites": [["Ta", "2a", 0, 0, 0], ["V", "4i", 0, 0.3303, 0], ["W", "2d", 0, 0, 0.5], ["W", "4j", 0, 0.3336, 0.5], ["Mo", "4l", 0, 0.5, 0.2461], ["Mo", "8n", 0, 0.1682, 0.2482]]}}, "notes_on_the_results": {"notes": ["No lower state came from starting with parallel or opposed spins."]}, "run_times": {"relaxation_and_ground_state": ["The learned potential PET-OMat, first guess at the structure, which DFT may not use (12 atoms): 9 s on 4 vCPUs (AMD EPYC).", "r²SCAN single point, 7 runs (12 atoms): from 14 s (180 k-points, light settings) to 48 s (180 k-points, spin-polarised, light settings) on 4 vCPUs (AMD EPYC), summing to 2.8 min.", "r²SCAN single point, 5 runs: from 15 s (12 atoms, 540 k-points) to 26 s (24 atoms, 90 k-points, spin-polarised, light settings) on 16 vCPUs (AMD EPYC), summing to 1.8 min.", "r²SCAN relaxation, 2 runs (12 atoms): 18 s (240 k-points, 6 steps) and 23 s (540 k-points, 7 steps) on 16 vCPUs (AMD EPYC).", "r²SCAN single point with band energies (12 atoms, 320 k-points, bands at 222 k-points): 23 s on 16 vCPUs (AMD EPYC).", "r²SCAN single point with density of states (12 atoms, 108 k-points, 864-point k-mesh for the density of states): 12 s on 16 vCPUs (AMD EPYC).", "r²SCAN+SOC single point with density of states (12 atoms, 108 k-points, 864-point k-mesh for the density of states): 38 s on 16 vCPUs (AMD EPYC).", "Together these used 70 vCPU-minutes."]}}